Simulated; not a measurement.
{"material": "amorphous Co₆₀B₂₈C₆W₆", "nominal_atomic_percent": {"B": 28.0, "C": 6.0, "Co": 60.0, "W": 6.0}, "how_its_cells_were_made": "The learned potential PET-OMat-S 1.0 cooled 4 melts of about 100 atoms (starting temperature 2500 to 2600 K) at 68 to 71 K/ps, with its pressure corrected to DFT's, to 45% of their starting temperature, and then to 300 K in a few ps. VASP, in r²SCAN at one k-point, with collinear spin from a ferromagnetic start, then relaxed each glass's atoms and volume at 0 K. So fast a quench leaves more disorder than a real glass has, and the composition may really crystallise or unmix.", "cell": "Number 2 of 4. One cell's values scatter about the glass's.", "atoms_in_the_cell": {"B": 28, "C": 6, "Co": 60, "W": 6}, "structure": {"method": "A learned potential's quench, relaxed in r²SCAN by VASP.", "cubic_cell_side_angstrom": 9.744, "positions_angstrom": {"B": [[7.65, 8.76, 6.73], [8.36, 6.89, 4.89], [8.6, 2.1, 9.41], [6.84, 0.44, 1.66], [3.72, 6.9, 6.66], [2.08, 5.16, 3.51], [2.18, 1.31, 7.32], [4.2, 5.25, 0.05], [9.25, 9.43, 7.64], [9.57, 3.51, 8.79], [0.49, 3.18, 6.27], [3.05, 3.83, 9.32], [4.63, 0.33, 4.33], [1.34, 7.78, 5.3], [4.49, 2.93, 2.87], [0.56, 0.46, 4.25], [6.74, 4.26, 0.03], [1.91, 7.91, 0.79], [1.34, 0.25, 8.46], [7.02, 5.06, 2.86], [1.94, 3.33, 1.08], [9.28, 1.89, 4.24], [1.82, 1.22, 3.24], [7.13, 4.53, 6.43], [2.11, 1.47, 1.45], [7.48, 1.59, 4.45], [8.25, 1.71, 1.35], [2.91, 8.32, 5.97]], "C": [[6.27, 7.32, 0.41], [4.39, 3.91, 5.76], [9.17, 8.49, 2.32], [4.53, 6.93, 3.58], [4.24, 8.97, 9.07], [9.41, 5.56, 0.95]], "Co": [[9.33, 4.94, 6.56], [9.37, 7.64, 6.51], [2.93, 8.41, 7.9], [4.11, 2.28, 4.76], [1.62, 6.45, 6.98], [0.54, 6.08, 4.68], [6.45, 2.06, 0.45], [3.69, 0.44, 6.22], [5.76, 2.97, 6.7], [8.05, 4.95, 4.66], [1.11, 9.36, 2.12], [6.12, 3.68, 4.42], [3.58, 5.34, 7.92], [7.4, 8.18, 1.81], [3.43, 8.06, 2.36], [0.32, 3.72, 4.27], [0.78, 8.08, 8.65], [7.61, 3.51, 8.17], [0.0, 1.81, 7.66], [6.34, 6.52, 4.09], [5.94, 6.01, 8.72], [5.9, 9.21, 0.22], [3.9, 2.47, 0.95], [1.66, 1.87, 5.3], [8.18, 2.79, 5.87], [3.92, 7.28, 0.12], [2.38, 9.27, 4.26], [9.52, 0.33, 0.05], [7.21, 8.59, 4.73], [8.7, 6.38, 2.89], [8.75, 0.44, 5.68], [9.56, 7.43, 0.87], [7.47, 5.87, 0.94], [4.72, 8.23, 5.01], [9.1, 5.66, 8.73], [5.32, 6.45, 1.89], [2.47, 3.1, 3.12], [1.43, 4.1, 7.94], [3.68, 0.83, 2.64], [6.1, 0.72, 5.79], [5.71, 4.06, 1.74], [2.94, 6.74, 4.65], [1.44, 6.91, 2.63], [2.72, 9.64, 0.29], [7.99, 3.09, 3.05], [1.24, 9.48, 6.48], [9.62, 8.36, 4.11], [7.31, 6.53, 6.65], [1.93, 2.07, 9.23], [5.19, 5.6, 6.09], [5.55, 8.92, 2.89], [0.76, 4.6, 2.08], [4.25, 4.88, 3.8], [0.35, 2.19, 2.08], [3.2, 4.89, 1.67], [5.09, 3.63, 8.91], [8.39, 0.48, 2.95], [3.39, 2.84, 7.18], [5.98, 1.56, 3.16], [8.55, 3.76, 0.75]], "W": [[7.84, 7.97, 8.83], [2.38, 4.45, 5.6], [1.73, 5.83, 9.7], [7.29, 0.84, 8.06], [5.47, 8.33, 7.33], [4.61, 1.16, 8.52]]}}, "density": {"method": "The volume that VASP's r²SCAN gave after the learned potential's quench.", "known_error": "Against 31 measured amorphous metals it was 3% high on average, and its root-mean-square error in a change was 9%.", "g_per_cm3": 9.0}}